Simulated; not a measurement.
{"reaction": "WCl2 → WCl + Cl", "what": "Loss of Cl from tungsten dichloride as a radical, in the gas", "about": "Each species is calculated as one uncharged molecule in vacuum, in its lowest form found, whatever its form in a real solid, liquid or vapour. Molecules are chosen to fill series, and some have never been made.", "series": ["Loss of Cl from MCl2 as a radical, in the gas", "Loss of X from WX2 as a radical, in the gas", "Loss of Cl from WClₙ as a radical, in the gas"], "method": {"program": "The DFT code, in Gaussian basis sets, with all electrons and scalar relativity (X2C).", "structures": "Shapes, conformers and spins were searched with the learned potential OrbMol-v2. The lowest few of each spin were then relaxed in PBE0-D3(BJ), which also gave the harmonic vibrations. That used x2c-TZVPPall on C and H, and the energies' basis on other atoms.", "energies": "Single points on those structures, each with a search for lower electronic states, in x2c-TZVPPall (quadruple zeta from K on) with added diffuse functions, and with no counterpoise correction. Open shells are unrestricted, and so is a singlet where that lowers it. Each species has the spin that is lowest in ωB97M-V, which is the main method. ωB97M(2) is a double hybrid. Its second-order term can fail badly for a partly filled d shell, above all in the first row.", "CCSD(T)": "On restricted Hartree–Fock orbitals, in x2c-TZVPPall, plus MP2's change on going to x2c-QZVPPall with added diffuse functions. Hf to Hg instead have cc-pwCVTZ-PP and cc-pwCVQZ-PP, with core potentials. The valence is correlated, with any shells just under it, and the rest is frozen. It isn't extrapolated to a complete basis.", "thermal_terms": "An ideal gas at 1 bar, of rigid rotors with PBE0-D3(BJ)'s unscaled harmonic vibrations. The entropy of modes under about 100 cm⁻¹ is damped by Grimme's formula. Only one conformer counts, so entropies and free energies of floppy molecules are rough. All the methods share these terms, and the spin–orbit shift.", "charges_and_bond_orders": "Intrinsic charges and spin populations come from the DFT code's own form of intrinsic atomic orbitals, and bond orders are Wiberg–Mayer indices in similar orbitals.", "spin_orbit_coupling": "Its shift is that of self-consistent two-component PBE0, in a triple-zeta basis with spin–orbit core potentials on heavy atoms. A light degenerate radical has its first-order lowering instead, and a free F, Cl or Br atom has its hydride's shift plus that lowering (an atom's from the DFT code's built-in PBE atom)."}, "check_against_measurements": "On 30 measured transition metals' bond enthalpies (nearly all to F, Cl or methyl, and none of them to Zr or Hf), ωB97M-V is off by a mean of 18 kJ/mol (4.8%), and passes the marks that were set beforehand. Its changes between like molecules are 23% off, and 47 of the 49 clear ones have the right sign. The other methods' mean errors are PBE0-D3(BJ) 3.7%, r²SCAN-D4 6.2%, ωB97M(2) 5.3%, CCSD(T) 3.8% on 25. CCSD(T)'s leaves out 1 case with a free Cu atom or opposed spins, withheld by a rule made after this check showed that such values can be far off.", "check_of_the_search": "Of 139 random reactions that were searched again, with 2.5 times the effort and other random starts, 0 of 263 species and 2 of 32 saddles came out over 4 kJ/mol lower. The largest fall in a barrier was 41 kJ/mol (13%). The reaction enthalpies moved by a mean of 0.1 kJ/mol (0.04%). That leaves out 1 whose repeat hadn't ended.", "doubts": ["Some of these results are doubtful; see the notes after them."], "products_less_reactants": {"enthalpy_at_298_K_kJ_per_mol": {"ωB97M-V": 440.4, "PBE0-D3(BJ)": 435.4, "r²SCAN-D4": 440.4, "ωB97M(2)": 443.5, "CCSD(T)": 433.4}, "agreement": "The 5 values agree on its sign. They span 10 kJ/mol, or 2% of ωB97M-V's.", "its_parts_kJ_per_mol": {"ωB97M-V electronic energy": 441.5, "spin–orbit shift": -0.4, "PBE0-D3(BJ) zero-point energy": -2.8, "heating to 298 K": 2.1}, "PBE0-D3(BJ)_entropy_at_298_K_J_per_mol_K": 112, "ωB97M-V_Gibbs_energy_at_1_bar_kJ_per_mol": {"298 K": 407, "500 K": 383, "700 K": 359}, "D3(BJ)_dispersion's_part_of_PBE0's_value_kJ_per_mol": 3.9}, "the_broken_bond_in_PBE0-D3(BJ)": {"ligand": "Cl", "distances_Å": {"W–Cl": 2.257}, "bond_order": 0.96, "relaxed_force_constant_N_per_m": 264, "ligand's_intrinsic_charge_e": -0.38, "ligand's_Bader_charge_e": -0.58, "electronic_energy_to_part_the_unrelaxed_fragments_kJ_per_mol": 436, "their_relaxation_afterwards_kJ_per_mol": {"the rest": 0, "the ligand": 0}}, "ceilings_on_the_rate": {"method": "A rough ceiling, as no path was searched: the equilibrium constant, times the rate at which the two products would rejoin if every collision of hard spheres 5 Å across did so, and at most kT/h. A barrier to rejoining, a change of spin or the need to line up makes the real rate lower, perhaps by powers of ten. It's the forward rate alone, in the high-pressure limit, so a small molecule at a reactor's pressure can be far slower, and a surface far faster. The rates aren't checked against measurements, and an error of 10 kJ/mol changes one 8-fold at 300 °C. The methods share their entropies, whose error can be tenfold too, and isn't in the spread.", "200 °C": {"log10_of_the_rate_per_s": {"ωB97M-V": -32.8, "PBE0-D3(BJ)": -32.3, "r²SCAN-D4": -32.8, "ωB97M(2)": -33.2, "CCSD(T)": -32.0}, "spread_across_methods_in_powers_of_ten": 1.1, "in_ωB97M-V": {"set_by": "the products' parting", "ΔH_kJ_per_mol": 441, "log10_of_the_prefactor_of_exp(−ΔH/RT)_per_s": 15.9}}, "300 °C": {"log10_of_the_rate_per_s": {"ωB97M-V": -24.3, "PBE0-D3(BJ)": -23.9, "r²SCAN-D4": -24.3, "ωB97M(2)": -24.6, "CCSD(T)": -23.7}, "spread_across_methods_in_powers_of_ten": 0.9, "in_ωB97M-V": {"set_by": "the products' parting", "ΔH_kJ_per_mol": 441, "log10_of_the_prefactor_of_exp(−ΔH/RT)_per_s": 15.9}}, "400 °C": {"log10_of_the_rate_per_s": {"ωB97M-V": -18.4, "PBE0-D3(BJ)": -18.0, "r²SCAN-D4": -18.4, "ωB97M(2)": -18.6, "CCSD(T)": -17.8}, "spread_across_methods_in_powers_of_ten": 0.8, "in_ωB97M-V": {"set_by": "the products' parting", "ΔH_kJ_per_mol": 441, "log10_of_the_prefactor_of_exp(−ΔH/RT)_per_s": 15.9}}}, "species": [{"species": "WCl2", "name": "tungsten dichloride", "formula": "Cl2W", "spin": "quintet", "⟨S²⟩_in_ωB97M-V": 6.011, "spins_tried": ["singlet", "triplet", "quintet"], "electronic_energies_of_other_low_spins_over_this_one_kJ_per_mol": {"triplet": {"ωB97M-V": 7.3, "PBE0-D3(BJ)": 47.4, "r²SCAN-D4": 54.6, "ωB97M(2)": 9.5}, "broken-symmetry singlet (a mixture of spins, with ⟨S²⟩ = 1.00 in ωB97M-V)": {"ωB97M-V": 41.3, "PBE0-D3(BJ)": 70.6, "r²SCAN-D4": 48.7, "ωB97M(2)": 45.5}}, "starts_relaxed": {"by the learned potential": 30, "by DFT, until clearly higher": 9}, "in_PBE0-D3(BJ)": {"bonds_to_the_centre": [{"ligand": "Cl", "count": 2, "distances_Å": {"W–Cl": 2.256}, "bond_order": 0.96, "relaxed_force_constant_N_per_m": 265, "ligand's_intrinsic_charge_e": -0.38}], "angles_degrees": {"Cl–W–Cl": [142]}, "centre's_charge_e": {"intrinsic": 0.75, "Bader": 1.17}, "centre's_intrinsic_spin_population": 3.94, "dipole_moment_D": 1.43, "highest_filled_level_eV": -6.08, "orbital_gap_eV": 2.79, "zero_point_energy_kJ_per_mol": 5.1, "entropy_at_298_K_J_per_mol_K": 319, "strongest_harmonic_infrared_bands_[cm⁻¹,km/mol]": [[387, 7], [397, 102]], "atoms_Å": "W 0.000 0.000 0.000; Cl 2.238 0.226 0.173; Cl -1.769 0.714 -1.206"}}, {"species": "WCl", "name": "tungsten monochloride", "formula": "ClW", "spin": "sextet", "⟨S²⟩_in_ωB97M-V": 8.759, "spins_tried": ["doublet", "quartet", "sextet"], "electronic_energies_of_other_low_spins_over_this_one_kJ_per_mol": {"broken-symmetry quartet (a mixture of spins, with ⟨S²⟩ = 4.14 in ωB97M-V)": {"ωB97M-V": 55.9, "PBE0-D3(BJ)": 80.3, "r²SCAN-D4": 69.4, "ωB97M(2)": 68.7}}, "starts_relaxed": {"by the learned potential": 30, "by DFT, until clearly higher": 3}, "in_PBE0-D3(BJ)": {"bonds_to_the_centre": [{"ligand": "Cl", "count": 1, "distances_Å": {"W–Cl": 2.264}, "bond_order": 1.0, "relaxed_force_constant_N_per_m": 256, "ligand's_intrinsic_charge_e": -0.42}], "centre's_charge_e": {"intrinsic": 0.42, "Bader": 0.6}, "centre's_intrinsic_spin_population": 4.92, "dipole_moment_D": 3.14, "highest_filled_level_eV": -5.95, "orbital_gap_eV": 3.39, "zero_point_energy_kJ_per_mol": 2.3, "entropy_at_298_K_J_per_mol_K": 266, "strongest_harmonic_infrared_bands_[cm⁻¹,km/mol]": [[382, 36]], "atoms_Å": "W 0.000 0.000 0.000; Cl -1.432 -1.709 -0.394"}}, {"species": "Cl", "name": "chlorine atom", "formula": "Cl", "smiles": "[Cl]", "spin": "doublet", "⟨S²⟩_in_ωB97M-V": 0.752}], "notes_on_the_results": {"doubts": ["In ωB97M-V the triplet of WCl2 is only 7 kJ/mol higher, which is too little to be sure of its spin."]}, "run_times": ["search over shapes, conformers and spins, with the learned potential OrbMol-v2, 2 runs (2 to 3 atoms): 12 to 14 s each on 4 vCPUs (AMD EPYC).", "PBE0-D3(BJ) relaxations and vibrations, in the DFT code, 3 runs (1 to 3 atoms): 5 to 1,640 s each on 4 vCPUs (AMD EPYC, Intel Xeon).", "single points in four functionals, with PBE0's charges and bond orders, in the DFT code, 6 runs (1 to 3 atoms): 7 to 282 s each on 4 vCPUs (AMD EPYC, Intel Xeon).", "PBE0 single points without and with spin–orbit coupling, in the DFT code, 3 runs (2 to 3 atoms): 3 to 22 s each on 4 vCPUs (AMD EPYC).", "CCSD(T) in a triple-zeta basis, and MP2 in a quadruple-zeta one, in the DFT code, 2 runs (2 to 3 atoms): 29 to 39 s each on 8 vCPUs (AMD EPYC, Intel Xeon).", "CCSD(T) in a triple-zeta basis, and MP2 in a quadruple-zeta one, in the DFT code (1 atoms): 4 s on 4 vCPUs (AMD EPYC).", "PBE0-D3(BJ) single points of the two unrelaxed fragments, in the DFT code (2 atoms): 10 s on 4 vCPUs (AMD EPYC)."]}